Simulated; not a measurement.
{"formula": "YMoN3", "space_group": "Cmcm", "property": "band gap under pressure", "method": {"name": "r²SCAN, from cells of slightly less and more volume with the shape and atoms relaxed, at 0 K", "program": "dft", "known_error": "In our tests of r²SCAN on nine mostly stiff crystals without moments, the gap's dE/d ln V was on average 1.0 eV from the measured one and its dE/dP 7 meV per GPa, though a soft crystal's error per GPa can be many times that."}, "caution": "Some of these results are doubtful; see the notes after them.", "values": {"gap_slope_with_pressure_meV_per_GPa": -6.6, "gap_slope_with_log_volume_eV": 0.99, "least_direct_gap_slope_with_log_volume_eV": 2.04, "hydrostatic_bulk_modulus_GPa": 151}, "structure": {"cell": {"a": 3.435, "b": 13.099, "c": 6.018}, "sites": [["Y", "4c", 0, 0.1839, 0.25], ["Mo", "4c", 0, 0.4283, 0.25], ["N", "4c", 0, 0.9964, 0.25], ["N", "8f", 0, 0.3401, 0.0191]], "relaxed_in": "r²SCAN", "starting_structure": "a calculated one from the Alexandria database"}, "ground_state": {"method": "r²SCAN", "program": "dft", "energy_above_hull_meV_per_atom": 16, "band_gap_eV": 0.94, "magnetic_order": "none"}, "notes_on_the_results": {"notes": ["With 2% less and more volume (steps of 0.02 in ln V), and the shape and atoms relaxed, the pressure changes by +3.16 and −2.87 GPa, which is a bulk modulus of 151 GPa. Each 1% of volume changes a by 0.19%, b by 0.48% and c by 0.33%.", "The r²SCAN gap changes by −22 meV when squeezed and by +18 meV when stretched, so dE/d ln V is 0.99 eV and dE/dP is −6.6 meV per GPa.", "The least direct gap changes by −42 meV when squeezed and by +40 meV when stretched, so its dE/d ln V is 2.04 eV and its dE/dP is −13.5 meV per GPa.", "A slope of under 1 eV in the volume is within the method's error, so even its sign is unsure.", "The remaining notes are on the crystal's structure and ground state.", "The crystal lies 16 meV per atom above another structure of this formula, one from the Materials Project in space group C2/c.", "At its size, the gap in r²SCAN is typically 20 to 40% too narrow, by our tests, and can be under half the real one."]}, "run_times": {"this_property": ["r²SCAN relaxation in a fixed cell, 6 runs (10 atoms, 270 k-points): from 7 s (4 steps) to 12 s (5 steps) on 16 vCPUs (AMD EPYC), summing to 55 s.", "r²SCAN single point with band energies, 3 runs (10 atoms, 162 k-points, bands at 48 k-points): 11 to 12 s each on 4 vCPUs (AMD EPYC), summing to 35 s.", "Together these used 17 vCPU-minutes."]}}